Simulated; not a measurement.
{"formula": "LiP4N7", "space_group": "Pmn2_1", "property": "Bader charges", "method": {"name": "r²SCAN, with Bader's analysis of the density", "program": "our DFT code", "known_error": "In our tests on over 100 crystals, our DFT code's and VASP's mean charges of an element differed by 0.01 e in the median, and by about 0.3 e at most, in perchlorates, where our DFT code's match a calculation with all the electrons."}, "notes": ["Sites are numbered by element in the order of the structure's list, and are given only where an element's atoms differ by 0.05 e or more.", "A Bader charge is not an oxidation state: in a salt it's usually smaller, and in an alloy it also counts how the atoms share the space.", "Our own script averages the atoms' charges, and gives any maximum of the density on a bond between two like atoms of a non-metal or metalloid to those atoms.", "The remaining notes are on the crystal's structure and ground state.", "The gap in r²SCAN is typically 20 to 30% too narrow, by our tests."], "caution": "The crystal's structure or ground state is in some doubt; see the notes after the results.", "structure": {"cell": {"a": 12.015, "b": 4.908, "c": 4.646}, "sites": [["Li", "2a", 0, 0.1631, 0], ["P", "4b", 0.1185, 0.6672, 0.2453], ["P", "4b", 0.2497, 0.8228, 0.7168], ["N", "2a", 0, 0.7664, 0.1336], ["N", "4b", 0.1371, 0.7338, 0.5767], ["N", "4b", 0.1401, 0.3528, 0.1636], ["N", "4b", 0.2175, 0.8682, 0.0733]], "relaxed_in": "r²SCAN", "starting_structure": "a calculated one from the Alexandria database"}, "values": {"mean_charges_e": {"Li": 0.91, "P": 3.63, "N": -2.21}, "charges_of_unlike_sites_e": {"P1": 3.66, "P2": 3.61}, "mean_basin_volumes_Å3": {"Li": 3.8, "P": 3.4, "N": 16.6}}, "ground_state": {"method": "r²SCAN", "program": "our DFT code", "energy_above_hull_meV_per_atom": 17, "magnetic_order": "none"}, "notes_on_the_results": {"notes": ["The basins leave out 2% of the cell, where the density is under 0.001 electrons per bohr³.", "The remaining notes are on the crystal's structure and ground state.", "The crystal lies 17 meV per atom above another structure of this formula, one built by analogy with a form of NaP₄N₇, in space group C2/c."]}, "run_times": {"this_property": ["Our DFT code, r²SCAN single point with Bader charges (24 atoms, 128 k-points): 53 s on 4 vCPUs (Intel Xeon)."]}}